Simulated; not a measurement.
{"step": "HCOOH* → CHOH* + O*", "covered_by": "CH2CHCHCH2*, 2 in the cell, or 2.0 a nm²", "face": "Ru(0001)", "about": "Part of a network of reactions for the thermal atomic layer deposition of Ru on itself. The slab was cut from the crystal at rev-vdW-DF2's lattice (a = 2.711, c = 4.276 Å), and is 6.4 Å thick, with its lowest 50% of atoms held. In rev-vdW-DF2's tests of this slab with Cl, CO and an adatom, a finer k-mesh than the energies' moved an energy of adsorption by up to 0.01 eV (0.5%), a wider cell (where the site was the same) by 0.01 eV (0.6%), and more held layers by 0.07 eV (3.3%), where the percentages are of those energies' mean size.", "method": "Plane-wave PAW DFT in our DFT code. rev-vdW-DF2 made the structures and vibrations, from starts that learned potentials proposed, and r²SCAN+rVV10, optB88-vdW and RPBE are single points on those structures. optB88-vdW is close kin to rev-vdW-DF2, so their agreement shows little. RPBE has no dispersion, so it binds large fragments too weakly, to the slab and to each other. A star marks what is adsorbed. Energies are electronic, with no zero-point energy unless they say so. PET-MAD ran with D3 dispersion. The slab is Ru64, with its lowest 32 atoms held, in a cell of 1.02 nm² by 22.5 Å, with a dipole correction. Its k-mesh is 2×2 shifted for structures and 3×3 shifted for energies, which are extrapolated from a Gaussian smearing of 0.2 eV. Each energy had a search for lower electronic states. rev-vdW-DF2's also tested for a magnet, and the other methods have spin only where it found one. In a bond or a structure the slab's atoms are marked (s) and the layer's (l), and z is from the slab's highest atom under the layer alone. Atoms count as bonded within 1.22 times the sum of their covalent radii plus 0.1 Å, and hollows of different stacking aren't told apart. Wavenumbers are with the slab held still, so by the reduced mass the stretch of a bond to one of its atoms is too low, by up to about half where that atom is much the lighter. The layer is held still too, so the stretch of a heavy atom's bond to one of its light atoms can be several times too low. The layer's copies are spectators, and whatever the equation names is added to them. Every structure has that same count, which stay whole on the slab but are arranged anew, and its energy is taken against the layer alone, as its own search arranged it, which needn't be the lowest way. What is added can squeeze the spectators into the rest of a small cell, which can cost more than on a wide face at this coverage. Only a metal atom that is added, bare or in a complex, may bond to spectators, and not if one of its ligands is their like. Any other bond to one counts as another species, and so as another step. Whether such a layer would form, or last at a process's temperature, isn't tested here. Each reactant and product is at its lowest found, in a cell of its own with the whole layer.", "the_layer_alone_in_rev-vdW-DF2": {"copies_by_their_bonds": {"C to 1 Ru (×2); C to 2 Ru; C to 3 Ru": 2}}, "search": "The learned potential PET-MAD began 18 scans and 40 guesses with the bonds half made, tried tops in 64 further arrangements of the spectators, and refined the lowest. DFT tried 3 of its lowest paths, and a lower one may exist. Moves between sites, of the spectators too, are taken to be faster than the step.", "known_errors": ["Against 15 barriers of small molecules on Ru, Rh, Ir and NiAl, derived from measurements (three are those of functionals that match molecular beams, one of them RPBE), the mean absolute error was 0.41 eV (46% of the mean size) in rev-vdW-DF2, 0.50 (55%) in r²SCAN+rVV10, 0.35 (39%) in optB88-vdW and 0.16 (18%) in RPBE. On average rev-vdW-DF2 put the 7 from the gas 0.56 eV (77%) too low, the 5 splittings on the surface 0.29 eV (31%) too low and the 3 recombinations 0.28 eV (22%) too high. In rev-vdW-DF2, 29 differences between them of over 0.2 eV (0.87 on average) were 58% off, and 86% had the right sign. So rev-vdW-DF2 missed our pass mark (0.2 eV and 25%, with differences under 50% off and 85% right in sign). RPBE met it. Trends between faces are barely tested. No measured case had a halogen, a precursor or a large ligand, or was on Mo or a silicide.", "That check is of clean faces. Among spectators only two values were checked, water's binding among O on Ru and CO's barrier to burning among O on Rh (with 0.44 of a layer, against the measured 0.5), and the mean absolute error was 0.18 eV (20% of the mean size) in rev-vdW-DF2, 0.33 (37%) in r²SCAN+rVV10, 0.18 (21%) in optB88-vdW and 0.27 (30%) in RPBE. These are too few for a pass.", "A lower arrangement may exist. A fragment that is no step's reactant has seldom had such a start.", "Of 161 random states and tops on covered faces, a search twice as long from another seed found one lower by over 0.1 eV for 29 (18%), by 1.12 eV at most, and only a higher one for 25. It found one for 1 of the 2 that had none.", "In 14 random cases with no spin in the narrower cells, VASP's r²SCAN+rVV10 gave the saddles' heights over their two ends within 0.008 eV of this program's on average (1.0% of their mean size), and 0.04 eV at worst."], "outcome": "The top is a saddle that was converged on DFT's forces, with a negative curvature along its mode. DFT relaxations from its two sides gave the structures before and after it. Those could stop at 0.05 eV/Å, so either may be a shelf and no true minimum.", "top_above_the_reactants_eV": {"covered": {"rev-vdW-DF2": 0.77, "r²SCAN+rVV10": 0.77, "optB88-vdW": 0.82, "RPBE": 1.0, "range": "0.23 eV, 27% of their mean size (0.05 eV without RPBE)"}, "clean": {"rev-vdW-DF2": 0.59, "r²SCAN+rVV10": 0.55, "optB88-vdW": 0.63, "RPBE": 0.9}}, "top_above_the_free_molecule_eV": {"covered": {"rev-vdW-DF2": -0.07, "r²SCAN+rVV10": -0.21, "optB88-vdW": -0.13, "RPBE": 0.95, "range": "1.16 eV, 341% of their mean size (0.14 eV without RPBE)", "signs": "differ, but only by RPBE's"}, "clean": {"rev-vdW-DF2": -0.25, "r²SCAN+rVV10": -0.47, "optB88-vdW": -0.23, "RPBE": 0.72}}, "top_above_the_products_eV": {"covered": {"rev-vdW-DF2": 1.18, "r²SCAN+rVV10": 1.28, "optB88-vdW": 1.12, "RPBE": 0.97, "range": "0.31 eV, 27% of their mean size (0.16 eV without RPBE)"}, "clean": {"rev-vdW-DF2": 1.2, "r²SCAN+rVV10": 1.31, "optB88-vdW": 1.19, "RPBE": 1.06}}, "reaction_energy_eV": {"covered": {"rev-vdW-DF2": -0.41, "r²SCAN+rVV10": -0.51, "optB88-vdW": -0.3, "RPBE": 0.03, "range": "0.54 eV, 173% of their mean size (0.21 eV without RPBE)", "signs": "too near zero to tell"}, "clean": {"rev-vdW-DF2": -0.61, "r²SCAN+rVV10": -0.76, "optB88-vdW": -0.56, "RPBE": -0.15}}, "rise_of_the_top_from_the_clean_face_eV": {"rev-vdW-DF2": 0.19, "r²SCAN+rVV10": 0.26, "optB88-vdW": 0.1, "RPBE": 0.23, "range": "0.16 eV, 82% of their mean size (0.16 eV without RPBE)", "signs": "agree"}, "rates": {"about": "By transition-state theory, at kT/h over the highest in free energy of the top and the two sides, with no tunnelling, diffusion or count of equivalent paths. Where two fragments meet, a constant is per site, and is to be multiplied by both coverages. The adsorbate's atoms vibrate harmonically on a rigid slab, with imaginary modes and those under 50 cm⁻¹ raised to that, which understates the entropy of what is loosely bound. They leave out the layer's own vibrations and the entropy of its arrangements.", "°C": [200, 300, 400], "forward": {"rev-vdW-DF2_zero_point_change_to_the_top_eV": -0.02, "rev-vdW-DF2_prefactor_over_the_top_at_300_°C_per_s": "1.3e+12", "log10_rate_constant_per_s": {"rev-vdW-DF2": [4.1, 5.6, 6.6], "r²SCAN+rVV10": [4.1, 5.6, 6.6], "optB88-vdW": [3.6, 5.1, 6.2], "RPBE": [1.7, 3.5, 4.8], "range": [2.4, 2.1, 1.8], "range_without_RPBE": [0.5, 0.5, 0.4]}}, "backward": {"rev-vdW-DF2_zero_point_change_to_the_top_eV": 0.01, "rev-vdW-DF2_prefactor_over_the_top_at_300_°C_per_s": "1.2e+13", "log10_rate_constant_per_s": {"rev-vdW-DF2": [0.4, 2.6, 4.2], "r²SCAN+rVV10": [-0.8, 1.7, 3.4], "optB88-vdW": [1.0, 3.1, 4.6], "RPBE": [2.6, 4.5, 5.7], "range": [3.4, 2.8, 2.3], "range_without_RPBE": [1.8, 1.4, 1.2]}}, "from_the_gas": {"about": "Of an ideal gas that is trapped at every collision, and then either leaves or takes this step, on 15 sites a nm². It assumes a free way to where the path begins, which may be a ready hole in the layer, so the real chance may be orders of magnitude lower.", "collisions_per_site_and_s_at_10_Pa": [12000.0, 11000.0, 10000.0], "log10_chance_per_collision_if_the_way_in_is_free": {"rev-vdW-DF2": [-3.9, -4.0, -4.0], "r²SCAN+rVV10": [-2.4, -2.8, -3.0], "optB88-vdW": [-3.2, -3.4, -3.5], "RPBE": [-14.7, -12.9, -11.6], "range": [12.3, 10.1, 8.6], "range_without_RPBE": [1.5, 1.2, 1.0]}}}, "in_rev-vdW-DF2": {"apart": {"HCOOH*": "O to 1 Ru", "CHOH*": "C to 2 Ru; O to 1 Ru", "O*": "O to 3 Ru"}, "along_the_path": {"before": {"eV_against_the_top_on_the_structures_mesh": -0.45, "parting_O1–C2_Å": 1.4, "bonded": "O to 2 Ru; C to 1 Ru"}, "top": {"eV_against_the_top_on_the_structures_mesh": 0.0, "parting_O1–C2_Å": 1.85, "bonded": "O to 3 Ru; C to 1 Ru"}, "after": {"eV_against_the_top_on_the_structures_mesh": -0.94, "parting_O1–C2_Å": 3.04, "bonded": "O to 3 Ru; C to 2 Ru"}}, "at_the_top": {"bonds_to_the_slab_Å": {"O1–Ru(s)": [2.06, 2.08, 2.13], "C2–Ru(s)": [2.01]}, "own_bonds_Å": {"C2–H3": 1.1, "C2–O4": 1.32, "O4–H5": 1.0}, "bader_charge_e": -0.74, "bader_charges_e": {"O1": -0.85, "C2": 0.63, "H3": 0.06, "O4": -1.1, "H5": 0.52}, "work_function_eV": {"the_layer_alone": 3.98, "with_it": 4.01}, "wavenumbers_cm-1": "267i 107 152 269 294 370 420 530 659 969 1170 1226 1356 2977 3031", "to_the_nearest_spectators_Å": ["O1–H(l) 2.41", "C2–H(l) 3.53"], "structure_Å": "O1 0.00 0.00 1.36; C2 1.44 -0.90 2.09; H3 1.75 -0.06 2.73; O4 1.08 -1.93 2.83; H5 0.94 -2.71 2.22; Ru(s) -1.28 -0.83 -0.02; Ru(s) 1.49 -0.83 0.08; Ru(s) 0.10 1.55 -0.03; H(l) -1.88 0.93 2.54; H(l) 4.55 -2.49 2.59"}}, "doubts": ["The barrier to getting through the layer from the gas has no estimate here, and may be what limits this step.", "Some of these results are doubtful; see the notes after them."], "notes_on_the_results": {"doubts": ["In rev-vdW-DF2 3 of 5 starts of CHOH* didn't stay as they were. The lowest of those became COH* + H*, 0.74 eV below the given state, which may be short-lived.", "In rev-vdW-DF2 1 of 4 starts of CHOH* on the clean face didn't stay as they were. The lowest of those became COH* + H*, 0.90 eV below the given state, which may be short-lived."]}, "run_times": ["a search for a fragment's layers with the learned potential PET-MAD (124 atoms): 1,649 s on 16 vCPUs (AMD EPYC).", "anneals by molecular dynamics, and relaxations with a learned potential, and not DFT (84 atoms): 85 s on one shared H100.", "relaxations with a learned potential, and not DFT (84 atoms): 1 s on one shared H100.", "rev-vdW-DF2 relaxation of a slab in our DFT code, 4 runs (84 atoms): 66 to 121 s each on 16 vCPUs (AMD EPYC).", "rev-vdW-DF2 single point on a slab in our DFT code, with a search for lower electronic states, 4 runs (84 to 89 atoms): 41 to 842 s each on 16 vCPUs (AMD EPYC, Intel Xeon).", "a search for a fragment's poses with the learned potential PET-MAD (69 atoms): 489 s on 16 vCPUs (AMD EPYC).", "a search for a step's saddles with the learned potential PET-MAD, 2 runs (69 to 89 atoms): 1,108 to 1,484 s each on 16 vCPUs (AMD EPYC, Intel Xeon).", "a search for a fragment's poses among spectators with the learned potential PET-MAD (89 atoms): 289 s on 16 vCPUs (AMD EPYC).", "rev-vdW-DF2 search for a saddle and its ends in our DFT code, with the learned potential PET-MAD choosing the steps (89 atoms): 914 s on 16 vCPUs (Intel Xeon).", "r²SCAN+rVV10 single point on a slab in our DFT code, with a search for lower electronic states, 2 runs (84 to 89 atoms): 201 to 284 s each on 16 vCPUs (Intel Xeon).", "optB88-vdW single point on a slab in our DFT code, with a search for lower electronic states, 2 runs (84 to 89 atoms): 52 to 76 s each on 16 vCPUs (AMD EPYC).", "RPBE single point on a slab in our DFT code, with a search for lower electronic states, 2 runs (84 to 89 atoms): 47 to 71 s each on 16 vCPUs (AMD EPYC, Intel Xeon).", "rev-vdW-DF2 force constants of an adsorbate by finite differences in our DFT code (89 atoms): 507 s on 16 vCPUs (Intel Xeon)."]}